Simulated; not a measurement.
{"title": "A matched pair for the selective deposition of TiN: TiBr₄, with SiMe₃(NMe₂) as the inhibitor, on Cu(111) and on SiOCH", "precursor": "TiBr₄ [titanium tetrabromide]", "inhibitor": "SiMe₃(NMe₂) [(dimethylamino)trimethylsilane]", "co-reactant": "NH₃ [ammonia]", "series": ["Selective deposition: each precursor, after SiMe₃(NMe₂) [(dimethylamino)trimethylsilane], on two surfaces. The first is bare Cu(111), and the second is methylated amorphous SiO₂ (a model of SiOCH), with 2.8 Si–CH₃ and 1.4 OH per nm²"], "method": "Plane-wave PAW DFT, on periodic slabs. Learned potentials quenched any glass and proposed the poses and paths, and r²SCAN+rVV10 refined the lowest, so it gives the structures, bond lengths and charges. The other functionals' energies are single points on those structures, with hybrids only where the slab has a gap. A lower pose or path may exist, and only a few sorts of first reaction were searched. On a layer those were up to three sorts at what is left of the surface, and one attack on the inhibitor.", "known_errors": "Such calculations failed our test of whether they predict a measured selectivity. A kinetic rule, which we fixed beforehand, turned their energies into a call of growth on one surface, on the other, or with no selectivity. It was right for 22 of 50 published cases (44%), where always saying “no selectivity” is right for 25. Of the 25 selective cases it got 6 and had 3 backwards, and it called 9 of the other 25 selective. Where all the functionals agreed it was right for 19 of 38. On 24 further cases it got 11, as does that same guess. This tests the slabs, the energies and that rule together, and says nothing of any one energy's accuracy. The simpler comparisons of rates that are given here weren't tested themselves, and neither they nor the methods' agreement should be read as a forecast of whether or where a film grows. Each surface is one small, ideal patch, which is taken to stay as it is. A rate is that of the most reactive site that was found, however scarce, so a face with few such sites can seem as reactive as one with many. Steps, grain boundaries, dirt, later reactions, the precursor's decomposition in the gas and the growth of nuclei are left out, so a ratio of first steps' rates isn't a film's selectivity. This method's transition states missed our check against measurements: r²SCAN+rVV10 put 18 of 19, mostly of small molecules on silicon and metals, lower against the gas than experiments do, and was off by 0.38 eV on average (76% of their mean size, or 3.7 decades in a rate at 250 °C), and rev-vdW-DF2 by 0.30 eV (59%). A second check judged r²SCAN+rVV10's mean errors by pass marks that we fixed beforehand. Its measurements are mostly of small molecules, and its desorptions mostly of weakly bound ones, near 200 K. The 55 free-energy barriers to desorption from metals were 22% off, mostly too high, which passes, but is no better than guessing one value for all (rev-vdW-DF2 was 30% off, mostly too low, and misses). Without Au and Ag r²SCAN+rVV10's error is 32%, which would miss. The 31 on bare oxides and graphite were 18% off, which passes (rev-vdW-DF2 was 29% off, and misses). The 20 prefactors of desorption were 1.5 decades off, mostly too high, which only just passes, but is no better than guessing one value for all. The 16 free-energy barriers to a first reaction on metals were 26% off, mostly too low, which misses (rev-vdW-DF2 was 26% off, mostly too low, and misses). The 14 free-energy barriers to a layer's decomposition on metals were 51% off, mostly too high, which misses, and is no better than guessing one value for all (rev-vdW-DF2 was 50% off, and misses). The worst was four times too high, in a perfect layer that left its fragments no free site, and 3 more layers gave no value. The 10 chances that a precursor reacts at a collision were 4.2 decades off, too high in 8, which misses, and is no better than guessing one value for all (rev-vdW-DF2 was 4.0 decades off, too high in 8, and misses). About half of those references are our estimates from the dose that saturates a face, whereas the calculation is for its best site. The 12 chances that H₂ or CH₄ reacts at a collision with a metal were 1.6 decades off, too high in 12, which passes (rev-vdW-DF2 was 1.0 decades off, too high in 10, and passes). The 43 full layers' densities were 27% off, which misses. On metals the outcome was right for 42 of 43 molecules that react on heating, and 18 of 27 that leave whole, which misses. Another 5 of its slowest cases hadn't ended. No rate was checked for a precursor of Mo, Ru or Hf, on a native oxide, or for any precursor on a layer. The SiOCH slab may not be in its lowest form. ", "definitions": "Energies are electronic ones, in eV, with no zero-point term. A binding energy, a top and a reaction energy count from the surface and the molecule apart, and are negative where they lie lower. A reaction's top is its highest saddle, or what stands in for one, and its products may lie higher still. Its barrier is that top above the whole molecule's bound state, as it's given. No barrier was searched between that state and the gas or a path's start, so the desorption barrier is taken as the binding's size. A reaction's values are those of the site where its path was followed, and its product may lie lower at another. A table of the fastest reaction's rates takes each method's own fastest at each temperature. But on a layer each reaction's way in from the gas was followed too, and gives the top where it's the harder step. A layer's loss counts from the intact layer, with any co-reactant apart. It's that of one of the better-held molecules, so a weaker one may go sooner, and the last ones later. A method that has no value for it is given r²SCAN+rVV10's in the fates. Those and the uptakes are a freshly dosed layer's, before any co-reactant. A star marks what is bound to the surface, and ·H a molecule or ligand that has taken up a hydrogen.", "rates": {"about": "Rates are by transition-state theory, from each named method's energies on r²SCAN+rVV10's structures, with a value for each temperature. The spread is the range of the methods' logarithms. rev-vdW-DF2 and optB88-vdW are close kin, so their agreement shows little. Gases are ideal, with their translation, rigid rotation, symmetry number and spin. Calculated vibrations are r²SCAN+rVV10's harmonic ones, of the whole molecule and of the surface's light atoms that it engages. A small imaginary one counts as real, and any under 50 cm⁻¹ is raised to that. Vibrations from the clean face are r²SCAN+rVV10's harmonic ones for the same sort of state without the inhibitor, so they leave out any entropy that crowding takes. Estimated vibrations come from a rule of ours, which turns a gas's rigid motions into soft vibrations and is fitted to calculated ones, so their prefactors are only typical ones. On 919 calculated states, most of them outside that fit, it misses the free energy's thermal part by 12% on average (about 13-fold in a rate at 280 °C), and by far more with bulky ligands, so it's shifted to match a like calculated state where there is one. Every site is taken to cover 0.2 nm², to match the calculated one, to ignore its neighbours and to trap each molecule that strikes it while it's empty. Desorption follows from that by detailed balance. “At once” marks a constant over kT/h, about 10¹³ s⁻¹, where this theory fails and no spread is given. A reaction's rate is how fast an unreacted site is converted for good, if that were its only reaction. A product can fall back until its by-product leaves, or until a further step uses it up, which is assumed to take a second. Only the time that a site spends unreacted is counted, so a rate can exceed that step's. A layer's group that leaves as a molecule counts as lost only once it's in the gas. An H atom that splits off an arriving molecule on a metal is assumed not to return. The rate includes the wait for a molecule, so it can't exceed the collisions, and methods that all reach that limit may still differ on the barrier. Tunnelling, other conformers and a weakly bound molecule's free gliding are left out, so the spread isn't the whole error. These are single steps on an ideal face, and not rates of growth.", "celsius": [250, 400, 550], "pressures_Pa": {"precursor": 10, "inhibitor": 100, "co-reactant": 100}}, "surfaces": {"Cu(111)": {"is": "bare Cu(111)", "work_function_eV": {"r²SCAN+rVV10": 4.93}}, "SiOCH": {"is": "methylated amorphous SiO₂ (a model of SiOCH), with 2.8 Si–CH₃ and 1.4 OH per nm²", "note": "This is one patch of 1.5 nm² of one glass, whose sites differ from each other and from other patches'. It has strained small rings, and hollows about 5 Å deep. Its methyls are all on top, where a real low-k film also has them inside, and often pores.", "slab's_band_edges_from_the_vacuum_eV": {"r²SCAN+rVV10": {"highest_filled": -7.73, "lowest_empty": -1.43}, "HSE06-D3(BJ)": {"highest_filled": -8.57, "lowest_empty": -1.24}}}}, "precursor_on_the_clean_surfaces": {"Cu(111)": {"cell": "0.88 nm², 64 atoms before the gas, 4×4 k-points and 510 eV", "whole_molecule": {"held_by": "1 bond between its Ti and the face's Cu and 6 bonds between its Br and the face's Cu", "shortest_distances_Å": {"its Ti to the face's Cu": 2.32, "its Br to the face's Cu": 2.55}, "its_most_stretched_bond": "Ti–Br, by 11%", "bader_charge_of_the_bound_molecule_e": -0.5, "binding_energy_eV": {"r²SCAN+rVV10": -1.97, "rev-vdW-DF2": -1.31, "optB88-vdW": -1.33, "spread": "0.66 eV (34%)"}, "vibrations": "calculated", "desorption": {"log10_prefactor_per_second_at_400_C": 16.6, "log10_rate_constant_per_second": {"r²SCAN+rVV10": [-1.0, 3.0, 5.4], "rev-vdW-DF2": [5.3, 7.8, 9.4], "optB88-vdW": [5.1, 7.7, 9.3], "spread": [6.3, 4.8, 4.0]}}}, "fastest_reaction_by_r²SCAN+rVV10_at_400_C": {"equation": "TiBr₄ → TiBr₃* + Br*", "doubts": ["Some of these results are doubtful; see the notes after them."], "sort": "scission of its Ti–Br bond", "lengths_at_its_top_Å": {"Ti–Br, parting": 3.02}, "bader_charge_of_the_gas's_atoms_at_its_end_e": -0.39, "barrier_eV": {"r²SCAN+rVV10": 0.13, "rev-vdW-DF2": 0.13, "optB88-vdW": 0.13, "spread": "0.00 eV (0%)"}, "top_eV": {"r²SCAN+rVV10": -1.84, "rev-vdW-DF2": -1.18, "optB88-vdW": -1.21, "spread": "0.66 eV (36%)"}, "reaction_energy_eV": {"r²SCAN+rVV10": -1.98, "rev-vdW-DF2": -1.34, "optB88-vdW": -1.38, "spread": "0.64 eV (32%)"}, "vibrations": "calculated", "log10_prefactor_per_second_at_400_C": 12.6, "notes_on_the_results": {"doubts": ["By r²SCAN+rVV10 at 400 °C its product mostly falls back, so its rate rests on the assumed further step, and would be higher if that is quicker, as when its parts move apart on the metal or one of them desorbs.", "A path with a saddle 0.15 eV lower was passed over, for its poorer product or its other stages."]}}, "log10_rate_of_the_fastest_reaction_per_site_per_second": {"r²SCAN+rVV10": [0.7, 0.6, -0.8], "rev-vdW-DF2": [-0.4, -3.0, -4.7], "optB88-vdW": [0.0, -2.7, -4.4], "spread": [1.1, 3.6, 3.9]}}, "SiOCH": {"cell": "1.45 nm², 109 atoms before the gas, 1×1 k-points and 540 eV", "whole_molecule": {"held_by": "1 bond between its Ti and the face's O and 1 hydrogen bond between its Br and the face's H", "shortest_distances_Å": {"its Ti to the face's O": 2.3, "its Br to the face's H": 2.41}, "its_most_stretched_bond": "Ti–Br, by 4%", "bader_charge_of_the_bound_molecule_e": 0.01, "binding_energy_eV": {"r²SCAN+rVV10": -0.57, "rev-vdW-DF2": -0.42, "optB88-vdW": -0.64, "HSE06-D3(BJ)": -0.76, "ωB97M-V": -0.63, "spread": "0.34 eV (60%)"}, "vibrations": "calculated", "desorption": {"log10_rate_constant_per_second": {"r²SCAN+rVV10": [13.0, "at once", "at once"], "rev-vdW-DF2": ["at once", "at once", "at once"], "optB88-vdW": [12.3, "at once", "at once"], "HSE06-D3(BJ)": [11.2, 12.6, "at once"], "ωB97M-V": [12.5, "at once", "at once"]}}}, "fastest_reaction_by_r²SCAN+rVV10_at_400_C": {"equation": "O–H* + TiBr₄ → O–TiBr₃* + HBr", "sort": "exchange of its Br with the face's O–H", "lengths_at_its_top_Å": {"O–H, parting": 1.28, "H–Br, forming": 1.62, "Ti–O, forming": 1.9}, "barrier_eV": {"r²SCAN+rVV10": 0.54, "rev-vdW-DF2": 0.45, "optB88-vdW": 0.49, "HSE06-D3(BJ)": 0.56, "ωB97M-V": 0.67, "spread": "0.22 eV (41%)"}, "top_eV": {"r²SCAN+rVV10": -0.03, "rev-vdW-DF2": 0.04, "optB88-vdW": -0.16, "HSE06-D3(BJ)": -0.2, "ωB97M-V": 0.05, "spread": "0.25 eV"}, "reaction_energy_with_the_by_product_in_the_gas_eV": {"r²SCAN+rVV10": -0.19, "rev-vdW-DF2": -0.17, "optB88-vdW": -0.3, "HSE06-D3(BJ)": -0.38, "ωB97M-V": -0.34, "spread": "0.21 eV (111%)"}, "the_same_with_the_product_settled_to_a_lower_form_which_the_rates_do_not_use_eV": {"r²SCAN+rVV10": -0.29, "rev-vdW-DF2": -0.27, "optB88-vdW": -0.43, "HSE06-D3(BJ)": -0.52, "ωB97M-V": -0.45, "spread": "0.25 eV (86%)"}, "desorption_barrier_of_the_by_product_eV": {"r²SCAN+rVV10": 0.31, "rev-vdW-DF2": 0.29, "optB88-vdW": 0.4, "HSE06-D3(BJ)": 0.39, "ωB97M-V": 0.33, "spread": "0.11 eV (35%)"}, "vibrations": "calculated", "log10_prefactor_per_second_at_400_C": 12.9}, "log10_rate_of_the_fastest_reaction_per_site_per_second": {"r²SCAN+rVV10": [0.1, 0.0, -0.1], "rev-vdW-DF2": [-0.5, -0.5, -0.5], "optB88-vdW": [1.4, 0.9, 0.7], "HSE06-D3(BJ)": [1.8, 1.2, 1.0], "ωB97M-V": [-0.6, -0.6, -0.6], "spread": [2.4, 1.8, 1.6]}}}, "inhibitor_on_the_clean_surfaces": {"Cu(111)": {"cell": "0.88 nm², 64 atoms before the gas, 4×4 k-points and 510 eV", "whole_molecule": {"held_by": "no bond or hydrogen bond, going by distances", "shortest_distances_Å": {"its N to the face's Cu": 2.36}, "its_most_stretched_bond": "Si–N, by 4%", "bader_charge_of_the_bound_molecule_e": 0.0, "binding_energy_eV": {"r²SCAN+rVV10": -0.93, "rev-vdW-DF2": -0.66, "optB88-vdW": -0.81, "spread": "0.27 eV (29%)"}, "vibrations": "calculated", "desorption": {"log10_prefactor_per_second_at_400_C": 17.7, "log10_rate_constant_per_second": {"r²SCAN+rVV10": [9.7, 11.5, 12.6], "rev-vdW-DF2": [12.4, "at once", "at once"], "optB88-vdW": [10.9, 12.5, "at once"], "spread": [2.7, null, null]}}}, "fastest_reaction_by_r²SCAN+rVV10_at_400_C": {"equation": "SiMe₃(NMe₂) → C₅H₁₄NSi* + H*, by C–H scission", "doubts": ["Some of these results are doubtful; see the notes after them."], "sort": "scission of one of its C–H bonds", "lengths_at_its_top_Å": {"C–H, parting": 2.1}, "bader_charge_of_the_gas's_atoms_at_its_end_e": -0.26, "barrier_eV": {"r²SCAN+rVV10": 0.96, "rev-vdW-DF2": 0.87, "optB88-vdW": 0.94, "spread": "0.09 eV (9%)"}, "top_eV": {"r²SCAN+rVV10": 0.03, "rev-vdW-DF2": 0.21, "optB88-vdW": 0.13, "spread": "0.18 eV"}, "reaction_energy_eV": {"r²SCAN+rVV10": -0.37, "rev-vdW-DF2": -0.09, "optB88-vdW": -0.17, "spread": "0.28 eV (76%)"}, "vibrations": "calculated", "log10_prefactor_per_second_at_400_C": 13.3, "notes_on_the_results": {"doubts": ["By r²SCAN+rVV10 at 400 °C its H could return within a second, so its rate holds only if that H is carried off."]}}, "log10_rate_of_the_fastest_reaction_per_site_per_second": {"r²SCAN+rVV10": [0.7, 0.7, 0.7], "rev-vdW-DF2": [-1.0, -0.7, -0.4], "optB88-vdW": [-0.2, -0.1, 0.1], "spread": [1.7, 1.4, 1.1]}, "other_reactions": [{"equation": "SiMe₃(NMe₂) → SiMe₃* + NMe₂*", "r²SCAN+rVV10": {"top_eV": 0.87, "reaction_energy_eV": -0.45}, "notes_on_the_results": {"doubts": ["At 400 °C its product mostly falls back."]}}]}, "SiOCH": {"cell": "1.45 nm², 109 atoms before the gas, 1×1 k-points and 540 eV", "whole_molecule": {"held_by": "1 hydrogen bond between its N and the face's H", "shortest_distances_Å": {"its N to the face's H": 1.68}, "bader_charge_of_the_bound_molecule_e": 0.08, "binding_energy_eV": {"r²SCAN+rVV10": -0.84, "rev-vdW-DF2": -0.79, "optB88-vdW": -0.98, "HSE06-D3(BJ)": -0.88, "ωB97M-V": -0.82, "spread": "0.19 eV (23%)"}, "vibrations": "calculated", "desorption": {"log10_prefactor_per_second_at_400_C": 18.0, "log10_rate_constant_per_second": {"r²SCAN+rVV10": [11.0, 12.6, "at once"], "rev-vdW-DF2": [11.5, 13.0, "at once"], "optB88-vdW": [9.7, 11.5, 12.7], "HSE06-D3(BJ)": [10.6, 12.3, "at once"], "ωB97M-V": [11.2, 12.7, "at once"], "spread": [1.8, 1.5, null]}}}, "fastest_reaction_by_r²SCAN+rVV10_at_400_C": {"equation": "O–H* + SiMe₃(NMe₂) → O–SiMe₃* + HNMe₂", "sort": "exchange of its NMe₂ with the face's O–H", "lengths_at_its_top_Å": {"O–H, parting": 1.65, "H–N, forming": 1.05, "Si–O, forming": 2.31}, "barrier_eV": {"r²SCAN+rVV10": 0.56, "rev-vdW-DF2": 0.52, "optB88-vdW": 0.49, "HSE06-D3(BJ)": 0.58, "ωB97M-V": 0.5, "spread": "0.09 eV (16%)"}, "top_eV": {"r²SCAN+rVV10": -0.28, "rev-vdW-DF2": -0.27, "optB88-vdW": -0.49, "HSE06-D3(BJ)": -0.3, "ωB97M-V": -0.32, "spread": "0.22 eV (79%)"}, "reaction_energy_with_the_by_product_in_the_gas_eV": {"r²SCAN+rVV10": -1.0, "rev-vdW-DF2": -0.93, "optB88-vdW": -1.06, "HSE06-D3(BJ)": -1.07, "ωB97M-V": -1.02, "spread": "0.14 eV (14%)"}, "desorption_barrier_of_the_by_product_eV": {"r²SCAN+rVV10": 0.41, "rev-vdW-DF2": 0.4, "optB88-vdW": 0.57, "HSE06-D3(BJ)": 0.46, "ωB97M-V": 0.45, "spread": "0.17 eV (41%)"}, "vibrations": "calculated", "log10_prefactor_per_second_at_400_C": 11.9}, "log10_rate_of_the_fastest_reaction_per_site_per_second": {"r²SCAN+rVV10": [0.3, 0.0, -0.2], "rev-vdW-DF2": [0.2, -0.1, -0.3], "optB88-vdW": [2.2, 1.5, 1.1], "HSE06-D3(BJ)": [0.4, 0.1, -0.1], "ωB97M-V": [0.6, 0.2, 0.0], "spread": [2.0, 1.6, 1.4]}}}, "inhibitor_layers": {"Cu(111)": {"form": "a layer of SiC₅H₁₄N from SiMe₃(NMe₂), held by C–Cu bonds (SiMe₃(NMe₂) → SiC₅H₁₄N* + ½ H₂)", "height_Å": 6.2, "bonds_to_the_face": {"C–Cu": {"for_each_molecule": 1.5, "mean_Å": 2.17}, "N–Cu": {"for_each_molecule": 0.2, "mean_Å": 2.19}}, "share_of_the_face_hidden_from_above": 0.98, "widest_opening_from_above_Å": 0.5, "widest_opening_with_one_missing_Å": 5.2, "energy_of_adding_the_first_eV": {"r²SCAN+rVV10": -0.1, "rev-vdW-DF2": 0.21, "optB88-vdW": 0.15, "spread": "0.31 eV (310%)"}, "notes_on_the_results": {"doubts": ["By r²SCAN+rVV10 this form wouldn't be taken up in 100 s at 100 Pa and then stay for a second, between 100 and 300 °C, so the layer may not form.", "At 200 °C, with the inhibitor at 100 Pa and what it gives off at 0.1 Pa, this layer's free energy is about 2.2 eV a cell above that of the clean face, by r²SCAN+rVV10 and a lone molecule's thermal terms. So it would fill only with more of the inhibitor, or less of that gas."]}}, "SiOCH": {"form": "a layer of SiC₃H₉ from SiMe₃(NMe₂), held by Si–O bonds, in place of some of the face's H (SiMe₃(NMe₂) + H* → SiC₃H₉* + C₂H₇N)", "doubts": ["Some of these results are doubtful; see the notes after them."], "molecules_in_the_cell": 1, "molecules_per_nm2": 0.7, "height_Å": 3.1, "bonds_to_the_face": {"Si–O": {"for_each_molecule": 1.0, "mean_Å": 1.65}}, "share_of_the_face_hidden_from_above": 0.2, "widest_opening_from_above_Å": 10.4, "face's_protons_left_in_the_cell": {"O–H": 1}, "energy_of_adding_the_first_eV": {"r²SCAN+rVV10": -1.0, "rev-vdW-DF2": -0.94, "optB88-vdW": -1.09, "HSE06-D3(BJ)": -1.1, "ωB97M-V": -1.03, "spread": "0.16 eV (16%)"}, "loss_by_NH₃": {"equation": "C₃H₉Si* + NH₃ → C₃H₁₁NSi + H*", "top_eV": {"r²SCAN+rVV10": 1.03, "rev-vdW-DF2": 0.97, "optB88-vdW": 0.95, "HSE06-D3(BJ)": 1.1, "ωB97M-V": 1.06, "spread": "0.15 eV (15%)"}, "reaction_energy_with_the_by_product_in_the_gas_eV": {"r²SCAN+rVV10": 1.0, "rev-vdW-DF2": 0.96, "optB88-vdW": 1.12, "HSE06-D3(BJ)": 1.1, "ωB97M-V": 1.04, "spread": "0.16 eV (16%)"}, "vibrations": "calculated", "log10_rate_per_molecule_per_second": {"r²SCAN+rVV10": [-9.6, -7.1, -5.5], "rev-vdW-DF2": [-9.1, -6.7, -5.2], "optB88-vdW": [-8.8, -6.6, -5.1], "HSE06-D3(BJ)": [-10.2, -7.7, -6.0], "ωB97M-V": [-9.9, -7.4, -5.7], "spread": [1.4, 1.1, 0.9]}}, "notes_on_the_results": {"doubts": ["The layer that we call full hides 20% of the face, not counting the face's own groups, and has an opening 10.4 Å wide. One more molecule can be added, and only our criterion on its energy stops the layer there."]}}}, "precursor_on_a_full_layer": {"Cu(111)": "It wasn't calculated, since this layer isn't shown to stay at any of these temperatures, by any of the methods.", "SiOCH": {"cell": "1.45 nm², with 121 atoms in the slab and its layer, 1×1 k-points and a cutoff of 540 eV", "whole_molecule": {"held_by": "no bond or hydrogen bond, going by distances", "shortest_distances_Å": {"its Br to the face's Si": 3.84}, "height_of_its_Ti_above_the_undisturbed_layer's_highest_heavy_atom_Å": -0.5, "bader_charge_of_the_bound_molecule_e": 0.03, "binding_energy_eV": {"r²SCAN+rVV10": -0.5, "rev-vdW-DF2": -0.46, "optB88-vdW": -0.69, "HSE06-D3(BJ)": -0.75, "ωB97M-V": -0.57, "spread": "0.29 eV (58%)"}, "vibrations": "estimated", "desorption": {"log10_rate_constant_per_second": {"r²SCAN+rVV10": ["at once", "at once", "at once"], "rev-vdW-DF2": ["at once", "at once", "at once"], "optB88-vdW": [11.5, 12.7, "at once"], "HSE06-D3(BJ)": [10.9, 12.2, 13.1], "ωB97M-V": [12.6, "at once", "at once"]}}}, "fastest_reaction_by_r²SCAN+rVV10_at_400_C": {"equation": "O–H* + TiBr₄ → O–TiBr₃* + HBr", "sort": "exchange of its Br with the face's O–H", "lengths_at_its_top_Å": {"O–H, parting": 1.32, "H–Br, forming": 1.6, "Ti–O, forming": 1.9}, "barrier_eV": {"r²SCAN+rVV10": 1.04, "rev-vdW-DF2": 1.05, "optB88-vdW": 1.04, "HSE06-D3(BJ)": 1.11, "ωB97M-V": 1.12, "spread": "0.08 eV (8%)"}, "top_eV": {"r²SCAN+rVV10": 0.53, "rev-vdW-DF2": 0.59, "optB88-vdW": 0.35, "HSE06-D3(BJ)": 0.36, "ωB97M-V": 0.55, "spread": "0.24 eV (45%)"}, "reaction_energy_with_the_by_product_in_the_gas_eV": {"r²SCAN+rVV10": 0.45, "rev-vdW-DF2": 0.47, "optB88-vdW": 0.31, "HSE06-D3(BJ)": 0.27, "ωB97M-V": 0.25, "spread": "0.22 eV (49%)"}, "desorption_barrier_of_the_by_product_eV": {"r²SCAN+rVV10": 0.41, "rev-vdW-DF2": 0.37, "optB88-vdW": 0.5, "HSE06-D3(BJ)": 0.48, "ωB97M-V": 0.43, "spread": "0.13 eV (32%)"}, "vibrations": "calculated and from the clean face and estimated", "log10_prefactor_per_second_at_400_C": 13.1}, "log10_rate_of_the_fastest_reaction_per_site_per_second": {"r²SCAN+rVV10": [-4.7, -3.7, -3.0], "rev-vdW-DF2": [-5.3, -4.1, -3.3], "optB88-vdW": [-2.9, -2.3, -1.8], "HSE06-D3(BJ)": [-3.0, -2.4, -1.9], "ωB97M-V": [-4.8, -3.7, -3.0], "spread": [2.4, 1.8, 1.5]}, "other_reactions": [{"equation": "O–[C₃H₉Si]* + TiBr₄ → O–TiBr₃* + [C₃H₉Si]Br, where the inhibitor's group is in square brackets", "r²SCAN+rVV10": {"top_eV": 1.39, "reaction_energy_with_the_by_product_in_the_gas_eV": 0.03}}]}}, "precursor_on_a_layer_with_one_molecule_missing": {"Cu(111)": "It wasn't calculated, since this layer isn't shown to stay at any of these temperatures, by any of the methods.", "SiOCH": "The cell holds one molecule, so this is the clean surface."}, "comparison": {"about": "These are calculated steps on ideal slabs, and no forecast of whether or where a film grows, even where the methods agree. A rule that we built on such steps called 22 of 50 published cases of selective deposition rightly (44%), where always saying “no selectivity” gets 25. What follows comes from the same states as the rates above. The precursor's uptake is how often an empty site gains it for at least a second. Where the bound molecule stays that long, every collision is assumed to count, less any that a calculated saddle before that state turns back. Otherwise it's the collisions times the chance of its likeliest reaction that leaves its central atom there. It has a range where a product can fall back or carry that atom off, or where the whole molecule, if it ignored its neighbours, would fill most sites but leaves within a second, as the further step that uses that state up takes a second or no time. Where r²SCAN+rVV10 has a by-product leave within that second, its calculated exit is the further step, and gives no range. By our own criterion the inhibitor stays where a lone molecule takes the layer's form within 100 s at 100 Pa, and then can't return to the gas within a second. A form that loses an H to a metal, or an acidic one to a bare metallic nitride's N or a metal's adsorbed O (whose hop to the metal is assumed), stays instead unless it's over 0.2 eV uphill in free energy, with that H adsorbed or gone as H₂ at 0.1 Pa, and always where we lack the H's energy. The layer is then taken to be complete, unless heat removes one of its molecules, or takes one over the top of a scission on a metal (other than a β hydrogen's), within a second, which may only thin it, and the precursor then has no rate. Nor has it where a form that wouldn't last crosses such a top, or loses one of two fragments other than H, sooner than it returns to the gas. Otherwise, where no form stays the surface is taken to be clean, though a few molecules may still break there, and where only another form does, whose layer wasn't calculated, the precursor has no rate. A layer is full by our own cut-off on what a further molecule gains, and a missing molecule's site is as it was before the inhibitor came. Further bonds, cross-links and reactions of a molecule's leftover ligands are left out, and only a few sorts of loss were searched. A form that has given off a by-product is assumed not to return, though on a hydroxylated oxide it might, by taking a neighbouring OH's proton.", "the_inhibitor's_fate": {"Cu(111)": {"r²SCAN+rVV10": ["doesn't stay", "doesn't stay", "doesn't stay"], "rev-vdW-DF2": ["doesn't stay", "doesn't stay", "doesn't stay"], "optB88-vdW": ["doesn't stay", "doesn't stay", "doesn't stay"]}, "SiOCH": {"note": "These leave out its decomposition, which has no calculated rate.", "r²SCAN+rVV10": ["stays", "stays", "stays"], "rev-vdW-DF2": ["stays", "stays", "stays"], "optB88-vdW": ["stays", "stays", "stays"], "HSE06-D3(BJ)": ["stays", "stays", "stays"], "ωB97M-V": ["stays", "stays", "stays"]}}, "log10_of_the_precursor's_uptake_on_Cu(111)_over_that_on_SiOCH": {"without the inhibitor": {"r²SCAN+rVV10": [4.0, "1.8 to 4.1", "-0.7 to 4.1"], "rev-vdW-DF2": ["0.1 to 4.6", "-2.5 to 4.6", "-4.2 to 4.5"], "optB88-vdW": ["-1.3 to 2.7", "-3.6 to 3.1", "-5.1 to 3.3"], "spread": [5.3, 5.4, 4.4]}}, "at_400_C": {"the inhibitor": "By r²SCAN+rVV10, on Cu(111) the inhibitor doesn't stay, and on SiOCH it stays. On SiOCH one more molecule would still lower the free energy, by about 0.4 eV, so a real layer may be denser, and may block better. On SiOCH the layer that we call full hides only 20% of the face, not counting any groups of the face's own. On SiOCH no rate is given for the layer's loss by heat.", "without the inhibitor": "By r²SCAN+rVV10, on Cu(111) the precursor is taken up by reacting (TiBr₄ → TiBr₃* + Br*), at about 10^2 s⁻¹, or at about 10^4 s⁻¹ if the whole molecule, which fills most sites but leaves within a second, is used up at once. On Cu(111) that uptake is an empty site's, but most sites hold the whole molecule, and so react at about 10^1 s⁻¹. On Cu(111) that reaction may have an easier way than the one that is given, so the rate may be too low. On SiOCH the precursor is taken up by reacting (O–H* + TiBr₄ → O–TiBr₃* + HBr), at about 10^0 s⁻¹. Its calculated uptake is at least tenfold faster on Cu(111) by r²SCAN+rVV10, but left undecided between the two by rev-vdW-DF2 and optB88-vdW."}}, "run_times": {"about": "Measured hours of all the calculations that this pair draws on, most of which other records share. A card is a GPU.", "programs": ["dft", "dft", "PET-MAD-S 1.6.0", "simple-dftd3 1.7"], "r²SCAN+rVV10": {"core_hours": 556.15}, "rev-vdW-DF2": {"core_hours": 53.35}, "optB88-vdW": {"core_hours": 53.72}, "HSE06-D3(BJ)": {"core_hours": 29.92, "card_hours": 0.09}, "ωB97M-V": {"core_hours": 38.02, "card_hours": 0.17}, "searches, and other runs": {"core_hours": 297.49, "card_hours": 0.12}}}